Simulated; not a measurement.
{"formula": "BaRhAuP", "space_group": "P4/nmm", "property": "plasma frequency and Fermi velocity", "method": {"name": "r²SCAN", "program": "The DFT code and BoltzTraP2 26.3.1", "known_error": "In our tests on 28 metals, its plasma frequencies missed the measured ones by 13% in the median and were mostly too high, most of all in the magnets Fe and FeSn, at 1.7 and 2.6 times the measured."}, "notes": ["BoltzTraP2 interpolated the bands from 300 irreducible k-points. The sums over the Fermi surface are at 300 K, without spin–orbit coupling. The plasma frequency is Drude's, unscreened. All electrons are taken to have one mean free path λ, which isn't calculated. Correlations that make electrons heavier are left out."], "values": {"plasma_frequency_eV": 4.01, "rms_fermi_velocity_1e5_m_per_s": 5.36, "resistivity_times_mean_free_path_1e-16_ohm_m2": 19.2, "lowest_plasma_frequency_eV": 1.85, "highest_plasma_frequency_eV": 4.73, "resistivity_times_mean_free_path_along_best_axis_1e-16_ohm_m2": 14.6, "resistivity_times_mean_free_path_along_worst_axis_1e-16_ohm_m2": 52.3}, "structure": {"origin_choice": 2, "cell": {"a": 3.942, "c": 11.638}, "sites": [["Ba", "2c", 0.25, 0.25, 0.2613], ["Rh", "2a", 0.75, 0.25, 0], ["Au", "2b", 0.75, 0.25, 0.5], ["P", "2c", 0.25, 0.25, 0.8884]], "relaxed_in": "r²SCAN", "starting_structure": "a calculated one from the Alexandria database"}, "ground_state": {"method": "r²SCAN", "program": "dft", "energy_above_hull_meV_per_atom": 70, "magnetic_order": "none"}, "notes_on_the_results": {"notes": ["The plasma frequency is 4.73 eV in the ab plane and 1.85 along c, with a root mean square of 4.01. On their own k-mesh, these sums have 0.48 states per eV and atom at the Fermi level.", "The resistivity times λ is 14.6 × 10⁻¹⁶ Ω m² in the ab plane and 52.3 along c, with a harmonic mean of 19.2."]}, "run_times": {"this_property": ["r²SCAN single point with band energies, 2 runs (8 atoms, 256 k-points): 14 s (bands at 56 k-points) and 15 s (bands at 126 k-points) on 4 vCPUs (AMD EPYC).", "r²SCAN single point with band energies, 3 runs (8 atoms, 256 k-points): from 12 s (bands at 300 k-points) to 19 s (bands at 320 k-points) on 16 vCPUs, summing to 43 s.", "BoltzTraP2, band interpolation and Boltzmann transport, 3 runs (8 atoms, 5 bands): from 8 s (126 irreducible k-points) to 9 s (300 irreducible k-points) on 4 vCPUs (AMD EPYC), summing to 26 s.", "Together these used 15 vCPU-minutes."]}}